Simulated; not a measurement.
{"formula": "Cs4Li2BiSb", "space_group": "P-6m2", "property": "refractive index and optical absorption", "method": {"name": "r²SCAN with spin–orbit coupling, by independent particles, with the shift that would give HSE06's gap without the coupling, and without excitons, local fields or phonons", "program": "dft", "known_error": "In our tests it missed 15 measured gaps of compounds of Tl, Pb or Bi by 0.4 eV on average, mostly too low, and eight refractive indices were 4% too high."}, "notes": ["Each transition is smeared by 0.1 eV, which limits how well an onset is placed.", "The remaining notes are on the crystal's structure and ground state.", "The ground state's two gaps alone don't show whether spin–orbit coupling has inverted the bands.", "Without spin–orbit coupling, the gap in r²SCAN+rVV10 of a compound of Pb, Bi or Po can be far wider than the real one, as it is in PbTe and Bi₂Te₃.", "With spin–orbit coupling a gap in r²SCAN+rVV10 is usually too narrow, unless the bands are inverted, so it needn't be nearer the real one than the gap without."], "caution": "Some of these results are doubtful; see the notes after them.", "structure": {"cell": {"a": 5.469, "c": 13.105}, "sites": [["Cs", "2g", 0, 0, 0.3401], ["Cs", "2h", "1/3", "2/3", 0.1641], ["Li", "1e", "2/3", "1/3", 0], ["Li", "1f", "2/3", "1/3", 0.5], ["Bi", "1a", 0, 0, 0], ["Sb", "1d", "1/3", "2/3", 0.5]], "relaxed_in": "r²SCAN+rVV10", "starting_structure": "a calculated one from the Open Quantum Materials Database"}, "values": {"refractive_index_at_long_wavelengths": 2.74, "electronic_permittivity": 7.49, "refractive_index_at_589_nm": 2.81, "refractive_index_at_589_nm_by_polarisation": {"across c": 2.7, "along c": 3.01}, "birefringence_at_long_wavelengths": 0.124, "birefringence_at_589_nm": 0.311, "abbe_number": null, "onset_of_direct_absorption_at_1_per_μm_eV": 1.07, "onset_above_band_gap_eV": 0.44, "onset_of_direct_absorption_at_10_per_μm_eV": 1.53, "direct_absorption_at_589_nm_per_μm": 25, "efficiency_of_an_ideal_solar_cell_0.5_μm_thick_by_direct_absorption_percent": 16.2}, "ground_state": {"method": "r²SCAN+rVV10", "program": "dft", "energy_above_hull_meV_per_atom": 85, "magnetic_order": "none"}, "notes_on_the_results": {"notes": ["Every transition is moved up by 0.13 eV, which without the coupling would make the least direct gap 1.01 eV, as in HSE06. The coupling narrows r²SCAN's least direct gap by 0.38 eV, to 0.50 eV, which the shift makes 0.63 eV. It narrows r²SCAN's band gap by 0.38 eV, and the same change turns the 1.01 eV in HSE06 into 0.63 eV.", "Direct absorption that is under 1 per μm, but can still matter in a thick piece, begins at the least direct gap of 0.63 eV.", "Some polarisation reaches 1 per μm at 0.93 eV, and at 1.27 eV all of them do, a spread of 0.34 eV. By axis, it is first reached at 0.93 eV across c and 1.27 eV along c.", "Up to 8 eV, the mean ε₂, smoothed by 0.1 eV, has peaks of 6.6 at 1.9 eV and 8.8 at 3.2 eV.", "Light of 589 nm lies above the direct gap, so the index there is the real part of a complex one, which we haven't tested and which can change fast with the wavelength. The mean index doesn't rise from 656 nm to 486, where it is 2.99 and 2.66, so it has no Abbe number.", "Sunlight (AM1.5G) offers 61.4 mA/cm² above the band gap of 0.63 eV, of which a film 500 nm thick on a mirror, with no reflection at its front, absorbs 50.4. With only the radiative loss of a perfect absorber with that gap, a film's efficiency would be 16.2%.", "Without the coupling, by the same functional and shift, absorption would reach 1 per μm at 1.27 eV, which is 0.26 eV above its band gap of 1.01 eV; the spread between polarisations would be 0.42 eV; at 589 nm the absorption would be 26 per μm and the index 3.05; a film's efficiency would be 25.8%.", "The coupling could be strong enough here to have inverted the bands, which this crystal's symmetry wouldn't show. If it has, this isn't an ordinary insulator's spectrum."]}, "run_times": {"this_property": ["r²SCAN single point, 2 runs (8 atoms): 10 s (50 k-points) and 10 s (147 k-points) on 4 vCPUs (Intel Xeon).", "r²SCAN single point with band energies, 2 runs (8 atoms, 108 k-points): 19 s (bands at 3 k-points) and 28 s (bands at 48 k-points) on 4 vCPUs (Intel Xeon).", "HSE06 single point with band energies (8 atoms, 50 k-points, bands at 4 k-points): 21 s on 16 vCPUs (Intel Xeon).", "r²SCAN+SOC single point with band energies (8 atoms, 50 k-points, with a search for the band edges over many further k-points): 12 s on 16 vCPUs (Intel Xeon).", "r²SCAN+SOC ground state and band symmetries (8 atoms, 72 k-points): 39 s on 16 vCPUs (Intel Xeon).", "r²SCAN+SOC single point with independent-particle optics (8 atoms, 147 k-points, 9,408-point k-mesh for the optics, 186 bands): 13 min on 16 vCPUs (Intel Xeon).", "r²SCAN single point with independent-particle optics (8 atoms, 147 k-points, 9,408-point k-mesh for the optics, 93 bands): 2.1 min on 16 vCPUs (Intel Xeon).", "r²SCAN single point with independent-particle optics (8 atoms, 147 k-points, 93 bands, k·p interpolation between the k-points): 35 s on 4 vCPUs (Intel Xeon).", "Together these used 4.5 vCPU-hours."]}}